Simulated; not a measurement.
{"formula": "CuAg6Au12", "space_group": "R-3", "property": "Bader charges", "method": {"name": "r²SCAN, with Bader's analysis of the density", "program": "our DFT code", "known_error": "In our tests on over 100 crystals, our DFT code's and VASP's mean charges of an element differed by 0.01 e in the median, and by about 0.3 e at most, in perchlorates, where our DFT code's match a calculation with all the electrons."}, "notes": ["A Bader charge is not an oxidation state: in a salt it's usually smaller, and in an alloy it also counts how the atoms share the space.", "Our own script averages the atoms' charges, and gives any maximum of the density on a bond between two like atoms of a non-metal or metalloid to those atoms.", "Electrons between the atoms, as in an electride, count as an atom's unless the density has a maximum there.", "The values leave out spin–orbit coupling."], "structure": {"cell": {"a": 12.562, "c": 7.152}, "sites": [["Cu", "3a", 0, 0, 0], ["Ag", "18f", 0.0178, 0.139, 0.6668], ["Au", "18f", 0.0346, 0.2809, 0.3313], ["Au", "18f", 0.0762, 0.5625, 0.668]], "relaxed_in": "r²SCAN", "starting_structure": "a calculated one from the Alexandria database"}, "values": {"mean_charges_e": {"Cu": 0.31, "Ag": 0.18, "Au": -0.12}, "mean_basin_volumes_Å3": {"Cu": 12.6, "Ag": 15.9, "Au": 18.1}}, "ground_state": {"method": "r²SCAN", "program": "our DFT code", "energy_above_hull_meV_per_atom": 33, "magnetic_order": "none"}, "run_times": {"this_property": ["Our DFT code, r²SCAN single point with Bader charges (19 atoms, 7×7×7 k-mesh): 53 s on 16 vCPUs (Intel Xeon)."]}}